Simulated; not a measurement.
{"formula": "HoCu4Ag", "space_group": "F-43m", "property": "surface energy and work function", "of": {"face": "(1 0 0)", "termination": "half a plane of Ag, with 2 Cu at 0.89 Å beneath it as cut"}, "method": {"name": "r²SCAN on a slab", "program": "our DFT code", "known_error": "In our r²SCAN tests, work functions were 0.2 eV too low on average and up to 0.7 (37 faces of 16 crystals), and five elements' mean surface energies within 21% of measurement; compounds' are untested."}, "notes": ["The surface stress is rough: in our test on one face of a metal, it went from 0.8 to 1.9 N/m with the mesh and the thickness.", "The cut leaves half of one plane on each side, and a face that ends in a whole plane can have very different values.", "The cut breaks 24.1 Cu–Ag (2.92 Å), 16.1 Cu–Cu (2.51 Å), 16.1 Ho–Cu (2.93 Å) and 8.0 Ho–Ag (3.05 Å) bonds per nm², for the two new faces together.", "The slab is bare and stoichiometric. A learned potential (PET-OMat) chose its cut and starting positions, from which r²SCAN relaxed it. A reconstruction may have been missed, and no other thickness was tried.", "The remaining notes are on the crystal's structure and ground state.", "Ho is calculated as trivalent, with its 4f electrons held in the core, so their moment and levels are left out. Its PAW file is pslibrary's, regenerated with an added f projector that was set by agreement with VASP."], "structure": {"cell": {"a": 7.054}, "sites": [["Ho", "4a", 0, 0, 0], ["Cu", "16e", 0.624, 0.624, 0.624], ["Ag", "4c", 0.25, 0.25, 0.25]], "relaxed_in": "r²SCAN", "starting_structure": "a calculated one from the Materials Project", "slab": {"atoms": 48, "thickness_A": 14.1, "surface_cell": {"a": 7.05, "b": 7.05, "gamma": 90.0}}}, "values": {"surface_energy_J_per_m2": 1.53, "work_function_eV": 4.29, "tensile_surface_stress_averaged_over_directions_N_per_m": 0.8, "outer_atoms_move_out_from_slab_middle_A": {"Ag": -0.25}}, "ground_state": {"method": "r²SCAN", "program": "our DFT code", "energy_above_hull_meV_per_atom": 0, "magnetic_order_without_4f_moments": "none"}, "notes_on_the_results": {"notes": ["Another cut of this face gives 1.54 J/m², as the mean of its two sides.", "Another cut of this face gives 1.57 J/m², as the mean of its two sides."]}, "run_times": {"this_property": ["The learned potential PET-OMat, first guess at the structure, which DFT may not use (6 atoms): 10 s on 4 vCPUs (AMD EPYC).", "The learned potential PET-OMat, screening and relaxations of candidate slabs, 3 runs (at most 112 atoms): from 39 s (1 face) to 98 s (7 faces) on 16 vCPUs (Intel Xeon), summing to 3.1 min.", "Our DFT code, r²SCAN relaxation in a fixed cell, 7 runs (cell with vacuum, 4 steps): from 23 s (24 atoms, 64 k-points) to 1.9 min (48 atoms, 32 k-points) on 16 vCPUs, summing to 6.4 min.", "Our DFT code, r²SCAN single point, 9 runs: from 29 s (24 atoms, 121 k-points, cell with vacuum) to 2.8 min (48 atoms, 66 k-points, cell with vacuum) on 16 vCPUs, summing to 13 min.", "Our DFT code, r²SCAN single point, 3 runs (6 atoms): from 71 s (1,936 k-points) to 2.6 min (2,288 k-points) on 4 vCPUs (AMD EPYC), summing to 5.2 min.", "Together these used 6.4 vCPU-hours.", "These runs were for 7 cuts of its faces together."]}}